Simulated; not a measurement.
{"formula": "Ba2Au5Ga5", "space_group": "Amm2", "property": "optical response and colour of a metal", "method": {"name": "r²SCAN", "program": "dft", "known_error": "In our tests on 21 metals, its reflectance near 633 nm missed the measured one by 4 percentage points in the median, but by 19 to 28 in copper, TiN and AuAl₂, and in an earlier test by 38 in VN."}, "notes": ["The spectrum is that of independent particles, without local fields or spin–orbit coupling. The free electrons' damping isn't calculated, but taken as 0.1 eV. The transitions between bands are smeared by 0.1 eV, and their lifetimes, which would smooth peaks and dips, are left out.", "A reflectance is a flat surface's at normal incidence, and the colour is that of its mirror reflection in daylight. They and ε are means over polarisations. The film is free-standing and has that mean ε, and the sunlight is AM1.5G. The sphere is far smaller than the wavelength, and a value for a range is a mean over photon energy.", "r²SCAN puts the filled d bands of Au too high, so any transitions from them begin too low, in a true metal by some tenths of an eV.", "The lowest plasmon is taken as the first energy at which ε₁ rises through zero with an ε₂ under 2, or under 5 if that zero is sharp. The strongest peak of energy loss can lie far higher. Over 8 eV ε₁ often grazes zero, so the plasmon can be many eV wide, and another zero could have counted. Its energy hasn't been tested against measurement."], "structure": {"cell": {"a": 5.666, "b": 10.836, "c": 8.483}, "sites": [["Ba", "2a", 0, 0, 0], ["Ba", "2b", 0.5, 0, 0.345], ["Au", "2a", 0, 0, 0.5971], ["Au", "4d", 0, 0.1901, 0.3678], ["Au", "4e", 0.5, 0.1865, 0.9502], ["Ga", "2b", 0.5, 0, 0.7579], ["Ga", "8f", 0.2497, 0.2014, 0.6586]], "relaxed_in": "r²SCAN", "starting_structure": "a calculated one, made by putting other elements into a structure from the Materials Project or the Crystallography Open Database and relaxing it with the learned potential PET-OMat"}, "values": {"unscreened_plasma_energy_of_free_electrons_eV": 3.19, "least_unscreened_plasma_energy_over_polarisations_eV": 3.03, "polarisation_of_plasmon_and_onset": "along b", "lowest_plasmon_eV": 11.22, "interband_onset_eV": null, "reflectance_percent": {"450 nm": 57, "550 nm": 61, "633 nm": 59, "650 nm": 59}, "permittivity_at_633_nm": {"ε1": -4.0, "ε2": 25}, "interband_ε2": {"0.5 eV": 48, "0.75 eV": 48, "1 eV": 35, "1.25 eV": 34, "1.5 eV": 34, "2 eV": 25, "3 eV": 12, "5 eV": 5.3}, "plasmonic_quality_−ε1/ε2_at_633_nm": 0.16, "colour_CIELAB": {"L*": 82, "a*": -1, "b*": 3, "C*": 3}, "sunlight_absorbed_by_an_opaque_piece_percent": 39, "daylight_through_a_10_nm_film_percent": 20, "width_of_hyperbolic_range_eV": 0.0, "absorption_of_a_small_sphere_in_water_um2_per_um3": {"400 to 700 nm": 15, "700 to 1350 nm": 4.3}, "mean_interband_ε2_from_800_to_2500_nm": 40}, "ground_state": {"method": "r²SCAN", "program": "dft", "energy_above_hull_meV_per_atom": 2, "magnetic_order": "none"}, "notes_on_the_results": {"notes": ["The free electrons' plasma energy is 3.19 eV (3.2 along a, 3.4 along b and 3.0 along c). The plasmon is given for light polarised along b, where the crystal conducts best. That polarisation's ε₁ first rises through zero at 0.95 eV, but with an ε₂ of 30 that is too damped to count as a plasmon. The lowest zero that is sharp, or has little loss, is the plasmon at 11.22 eV.", "For light polarised along b, the ε₂ of the transitions between bands is already over 1 at 0.3 eV, the lowest energy that is looked at, so no onset is given. A clear window, in which it stays under 1 just above the plasmon, is looked for only where the plasmon lies under 5 eV.", "At 633 nm, by axis, ε is −9.0 + 33i along a, −1.1 + 21i along b and −2.1 + 20i along c. Depending on the polarisation, it reflects 66% along a, 55% along b and 56% along c, a contrast of 11 points.", "The absorption of a small sphere of it in water has no strong, clear peak between 0.5 and 5 eV, but rises to 98 μm² per μm³ by 5 eV. The sphere's plasmon needs ε₁ near −3.5 and a small ε₂.", "From 1.06 eV to 1.62 eV, ε₁ is negative for one polarisation and positive for another, and that is the widest of several such stretches. But to count as hyperbolic it has to be larger in size than ε₂ in both, and no such range is 0.05 eV wide. Within that stretch it comes nearest at 1.49 eV, where ε is 12 + 44i along a, 1.6 + 28i along b and −7.8 + 30i along c."]}, "run_times": {"this_property": ["r²SCAN single point with independent-particle optics (12 atoms, 240 k-points, 120-point k-mesh for the optics, 175 bands, k·p interpolation between the k-points): 2.1 min on 4 vCPUs (AMD EPYC)."]}}